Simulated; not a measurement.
{"formula": "BaRh2Ge4S6", "space_group": "Pbca", "property": "lattice thermal conductivity", "of": {"temperature_K": 600}, "method": {"name": "the phonons' Boltzmann equation with three-phonon, four-phonon and isotope scattering, and wave-like tunnelling between branches, on forces from r²SCAN", "program": "The DFT code, phono3py 4.13 and FourPhonon 1.3, with our own scripts for the force constants", "known_error": "In our test of r²SCAN near 300 K on 44 crystals that are bonded in three dimensions, it lay typically 13% above single crystals' measured values and 50% above polycrystals', and one in ten was off by a factor of 2."}, "notes": ["The conductivity is a mean over directions, for the perfect lattice as it is at 0 K, whether or not that survives to this temperature.", "The force constants were fitted to the forces in 36 randomly displaced supercells, with Born charges found by perturbation theory with r²SCAN.", "The strongest bonds set the cubic forces' share, which says little of a loosely held atom.", "The carriers' medians are weighted by the heat that each mode carries, and that of the free path needn't be the product of the other two. These medians follow whichever modes still carry the heat, so more scattering can raise them.", "Branches are counted from the lowest at each wavevector.", "The phonons' mesh has 75 wavevectors, and a listed mode's share of the heat is that of all its equivalent wavevectors together. The modes nearest Γ also stand for the longer waves that the mesh misses, so their shares, and those of the lowest frequencies, depend on the mesh.", "Tunnelling between branches is in the conductivity, and is left out of the shares of the heat and of the medians.", "An element's sites are numbered in the order in which the structure lists them.", "Wavevectors q are in the reciprocal axes of the conventional cell.", "The remaining notes are on the crystal's structure and ground state.", "The gap in r²SCAN is typically 20 to 30% too narrow, by our tests."], "structure": {"cell": {"a": 5.93, "b": 29.333, "c": 5.989}, "sites": [["Ba", "4a", 0, 0, 0], ["Rh", "8c", 0.0126, 0.2005, 0.4953], ["Ge", "8c", 0.0815, 0.6234, 0.9187], ["Ge", "8c", 0.1101, 0.6841, 0.3799], ["S", "8c", 0.0041, 0.5516, 0.0044], ["S", "8c", 0.0119, 0.1135, 0.9625], ["S", "8c", 0.1258, 0.2233, 0.8813]], "relaxed_in": "r²SCAN", "starting_structure": "a measured one from the Crystallography Open Database"}, "values": {"conductivity_W_per_m_K": 1.8, "conductivity_by_axis_W_per_m_K": {"a": 2.2, "b": 1.3, "c": 1.9}, "isotopically_pure_conductivity_W_per_m_K": 1.8, "conductivity_in_100_nm_grains_W_per_m_K": 1.3, "conductivity_by_axis_within_one_100_nm_grain_W_per_m_K": {"a": 1.7, "b": 0.96, "c": 1.4}, "frequency_below_which_heat_is_carried_in_100_nm_grains_cm-1": {"50%": 58, "90%": 119}, "percent_of_heat_by_the_lowest_three_branches_in_100_nm_grains": 38, "lattice_thermal_diffusivity_mm2_per_s": 0.89, "isochoric_heat_capacity_MJ_per_m3_K": 2.01, "heat_carriers": {"median_free_path_nm": 23, "median_speed_km_per_s": 2.6, "median_lifetime_ps": 8.7, "percent_of_heat_capacity_that_carries_half_the_heat": 0.49}, "frequency_below_which_heat_is_carried_cm-1": {"50%": 44, "90%": 101}, "percent_of_heat_by_frequency_cm-1": {"0 to 40": 44, "40 to 60": 20, "60 to 80": 14, "80 to 100": 12, "100 to 120": 4, "120 to 140": 2, "over 140": 4}, "percent_of_heat_by_branch": {"1": 23, "2": 21, "3": 5, "4": 4, "5": 5, "6": 2, "7 to 156": 39}, "modes_that_carry_the_most_heat": [{"branch": 1, "at": "q = (0, 1/3, 1/5)", "equivalent_wavevectors": 4, "frequency_cm-1": 32, "speed_km_per_s": 2.6, "lifetime_ps": 32, "percent_of_heat": 6.8}, {"branch": 1, "at": "q = (1/5, 1/3, 0)", "equivalent_wavevectors": 4, "frequency_cm-1": 33, "speed_km_per_s": 2.6, "lifetime_ps": 29, "percent_of_heat": 6.3}, {"branch": 2, "at": "q = (1/5, 0, 0)", "equivalent_wavevectors": 2, "frequency_cm-1": 31, "speed_km_per_s": 2.6, "lifetime_ps": 44, "percent_of_heat": 5.5}, {"branch": 2, "at": "q = (0, 0, 1/5)", "equivalent_wavevectors": 2, "frequency_cm-1": 30, "speed_km_per_s": 2.6, "lifetime_ps": 42, "percent_of_heat": 5.1}, {"branch": 2, "at": "q = (1/5, 1/3, 0)", "equivalent_wavevectors": 4, "frequency_cm-1": 36, "speed_km_per_s": 3.2, "lifetime_ps": 13, "percent_of_heat": 4.0}, {"branch": 5, "at": "q = (0, 1/3, 0)", "equivalent_wavevectors": 2, "frequency_cm-1": 23, "speed_km_per_s": 5.3, "lifetime_ps": 38, "percent_of_heat": 3.2}, {"branch": 7, "at": "q = (0, 1/3, 0)", "equivalent_wavevectors": 2, "frequency_cm-1": 43, "speed_km_per_s": 4.9, "lifetime_ps": 17, "percent_of_heat": 2.9}, {"branch": 1, "at": "q = (1/5, 1/3, 1/5)", "equivalent_wavevectors": 8, "frequency_cm-1": 45, "speed_km_per_s": 2.7, "lifetime_ps": 8.7, "percent_of_heat": 2.7}], "heat_capacity_weighted_anharmonic_linewidth_percent_of_frequency": 2.2, "cubic_forces_at_classical_thermal_displacements_percent_of_harmonic": 20, "four_phonon_percent_of_heat_carrying_phonons_scattering": 9, "tunnelling_percent_of_conductivity": 11}, "ground_state": {"method": "r²SCAN", "program": "dft", "energy_above_hull_meV_per_atom": 13, "magnetic_order": "none"}, "notes_on_the_results": {"notes": ["The conductivity would be 10% higher without four-phonon scattering, and unchanged in the relaxation-time approximation.", "Our own correction for the longest sound waves, which phono3py's mesh samples poorly, gives 12% of the conductivity.", "The grains' walls are taken to scatter every phonon. The conductivity in grains includes 0.20 W/(m K) of tunnelling, which was calculated again with the walls' scattering added to the modes' widths. The values by axis within one grain include tunnelling.", "Tunnelling isn't calculated again for the mean values without four-phonon scattering and with one isotope of each element, but is held at 0.20 W/(m K).", "By the fitted force constants, the lowest optical mode at Γ is 23 cm⁻¹, moving the atoms mostly along c, with 44% of its kinetic energy on Ge (24% on Ge2 and 20% on Ge1), 34% on Rh and 23% on S (11% on S3); and the lowest mode of the waves that double the cell, at q = (0, 1/2, 0), is 14 cm⁻¹, moving the atoms mostly along c, with 37% of its kinetic energy on Ge (19% on Ge2 and 18% on Ge1), 27% on Rh, 23% on S and 14% on Ba. Under 40 cm⁻¹ the fit can be off by tens of cm⁻¹, and can hide a weak instability. A mode can be low because its atoms are heavy, so these shares needn't show which atom is held most loosely.", "A separate calculation of its harmonic spectrum, by frozen waves, found no imaginary mode at its own wavevectors."]}, "run_times": {"this_property": ["Drawing of randomly displaced supercells: 4 s on 4 vCPUs (AMD EPYC).", "r²SCAN single point, 40 runs: from 30 s (208 atoms, 2 k-points) to 2.5 min (260 atoms, 4 k-points) on 16 vCPUs, summing to 52 min.", "r²SCAN DFPT permittivity and Born charges with their ground state (52 atoms, 25 k-points, further k-points of its own for the field's response): 4.6 min on 16 vCPUs (AMD EPYC).", "phono3py and FourPhonon, phonon Boltzmann transport with three-phonon scattering and randomly sampled four-phonon processes, after a fit of force constants to given forces (52 atoms, 75 three-phonon q-points): 14 min on 16 vCPUs (Intel Xeon).", "Together these used 19 vCPU-hours."]}}